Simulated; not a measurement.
{"formula": "Na2Ca2(CO3)3", "space_group": "Amm2", "property": "electronic permittivity and Born charges", "method": {"name": "HSE06 perturbation theory, with the ions held, on the structure from r²SCAN", "program": "dft", "known_error": "In our tests of HSE06 on 19 crystals without moments, the electronic permittivity was typically 2% from the measured one, and at worst 35% too low."}, "notes": ["The indices and the reflectance, at normal incidence, hold well below the gap and above the vibrations, and the polarisability is by Clausius and Mossotti's relation. A single permittivity is a mean over directions, and the single index and the reflectance follow from the mean electronic permittivity. The principal indices are listed lowest first, and the birefringence is their spread.", "Tensors have x along a and y in the plane of a and b, and a Born tensor is that of the atom at its site's listed position, with a row for each direction of the field. An element's sites are numbered in the structure's order.", "The structure's stability wasn't tested in HSE06.", "The remaining notes are on the crystal's structure and ground state.", "The gap in r²SCAN is typically 20 to 30% too narrow, by our tests."], "structure": {"cell": {"a": 4.945, "b": 11.005, "c": 7.072}, "sites": [["Na", "2a", 0, 0, 0], ["Na", "2b", 0.5, 0, 0.3114], ["Ca", "4d", 0, 0.2162, 0.3846], ["C", "2a", 0, 0, 0.6123], ["C", "4e", 0.5, 0.2051, 0.0576], ["O", "2a", 0, 0, 0.4273], ["O", "4d", 0, 0.1018, 0.6992], ["O", "4e", 0.5, 0.1957, 0.4636], ["O", "8f", 0.2735, 0.1547, 0.1023]], "relaxed_in": "r²SCAN", "starting_structure": "a measured one from the Crystallography Open Database"}, "values": {"electronic_permittivity": 2.4, "refractive_index": 1.55, "principal_refractive_indices": [1.526, 1.557, 1.563], "birefringence": 0.038, "reflectance_below_the_gap": 0.046, "electronic_polarisability_Å3_per_formula_unit": 14.6, "electronic_permittivity_tensor": [[2.43, 0, 0], [0, 2.44, 0], [0, 0, 2.33]], "born_charges_e": [{"site": "Na1", "mean": 1.13, "tensor": [[1.08, 0, 0], [0, 1.2, 0], [0, 0, 1.11]]}, {"site": "Na2", "mean": 1.15, "tensor": [[1.0, 0, 0], [0, 1.36, 0], [0, 0, 1.1]]}, {"site": "Ca", "mean": 2.42, "tensor": [[2.56, 0, 0], [0, 2.26, -0.38], [0, -0.2, 2.45]]}, {"site": "C1", "mean": 2.18, "tensor": [[0.31, 0, 0], [0, 3.52, 0], [0, 0, 2.71]]}, {"site": "C2", "mean": 2.08, "tensor": [[3.17, 0, 0], [0, 1.94, -0.96], [0, -1.25, 1.12]]}, {"site": "O1", "mean": -1.52, "tensor": [[-0.78, 0, 0], [0, -1.63, 0], [0, 0, -2.16]]}, {"site": "O2", "mean": -1.53, "tensor": [[-0.65, 0, 0], [0, -2.45, -0.68], [0, -0.58, -1.48]]}, {"site": "O3", "mean": -1.39, "tensor": [[-1.4, 0, 0], [0, -1.59, -0.58], [0, -0.74, -1.17]]}, {"site": "O4", "mean": -1.53, "tensor": [[-2.25, -0.38, 0.27], [-0.39, -1.19, 0.19], [0.31, 0.32, -1.15]]}]}, "measured": ["Measured: refractive index 1.555 (shortite, at 589 nm, single listed index)."], "ground_state": {"method": "r²SCAN", "program": "dft", "energy_above_hull_meV_per_atom": 0, "magnetic_order": "none"}, "run_times": {"this_property": ["HSE06 single point (16 atoms, 16 k-points): 9 s on 16 vCPUs (AMD EPYC).", "HSE06 DFPT permittivity and Born charges with their ground state (16 atoms, 16 k-points, further k-points of its own for the field's response): 31 s on 16 vCPUs (AMD EPYC).", "Together these used 11 vCPU-minutes."]}}